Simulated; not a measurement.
{"formula": "TaCr4Al", "space_group": "F-43m", "property": "Bader charges", "method": {"name": "r²SCAN, with Bader's analysis of the density", "program": "our DFT code", "known_error": "In our tests on over 100 crystals, our DFT code's and VASP's mean charges of an element differed by 0.01 e in the median, and by about 0.3 e at most, in perchlorates, where our DFT code's match a calculation with all the electrons."}, "notes": ["A Bader charge is not an oxidation state: in a salt it's usually smaller, and in an alloy it also counts how the atoms share the space.", "Our own script averages the atoms' charges, and gives any maximum of the density on a bond between two like atoms of a non-metal or metalloid to those atoms.", "Electrons between the atoms, as in an electride, count as an atom's unless the density has a maximum there.", "The values leave out spin–orbit coupling.", "The remaining notes are on the crystal's structure and ground state.", "r²SCAN puts the magnetic metals Cr, Fe and Co too low in energy beside many of their compounds, so one that has been made can seem unstable, most of all where that element is among its competing phases."], "values": {"mean_charges_e": {"Ta": 0.56, "Cr": -0.41, "Al": 1.09}, "mean_basin_volumes_Å3": {"Ta": 15.9, "Cr": 13.2, "Al": 9.5}}, "structure": {"cell": {"a": 6.795}, "sites": [["Ta", "4a", 0, 0, 0], ["Cr", "16e", 0.6239, 0.6239, 0.6239], ["Al", "4c", 0.25, 0.25, 0.25]], "relaxed_in": "r²SCAN", "starting_structure": "a calculated one from the Alexandria database"}, "ground_state": {"method": "r²SCAN", "program": "our DFT code", "energy_above_hull_meV_per_atom": 192, "magnetic_order": "none"}, "run_times": {"this_property": ["Our DFT code, r²SCAN single point with Bader charges (6 atoms, 10×10×10 k-mesh): 20 s on 4 vCPUs (AMD EPYC)."]}}